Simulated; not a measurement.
{"material": "amorphous SiO₂/largely crystalline HfO₂ with an oxide layer of Tl", "family": "dipole layers between amorphous silica and largely crystalline hafnia", "design": {"dopant": "Tl", "codopant": null, "share": 50}, "added_cations_1e14_per_cm2": {"Tl": 7.26}, "method": "Learned potentials made this structure. NEP89 quenched the two films, and PET-MAD relaxed them, and then, with every mass set to 25 u, melted the middle of the stack at 5000 K, held it at 3200 K for 4.5 ps, cooled it to 1400 K in 9 ps and then to 100 K, and relaxed it. r²SCAN at 500 eV (PAW, Γ point, dipole correction) then relaxed it for up to 12 steps, towards 0.12 eV/Å. Atoms tagged 0 stayed where the potentials put them, and those tagged 2 moved as one body. The undoped stacks' and crystalline oxides' values were calculated beforehand in the DFT code, with the same PAW files. A threshold shift is the vacuum step of a blank, which is the same stack with a layer of HfO₂, less this stack's.", "check_against_measurements": "This method missed its check: for six elements, differences between mean shifts were 0.32 V off, where 0.25 was allowed and predicting no change gives 0.44. That supports a large change's direction, and not its size. The other quantities are unchecked. No measured shift was compared for Tl.", "limits": "There is no silicon channel, gate metal or fixed charge, and the layer was put at the interface by hand. The potentials have no explicit long-range electrostatics. PET-MAD's energies favour large dipoles more than r²SCAN's do, so it probably exaggerates differences between layers. The slab's free faces can set its gap. The melt's height is fixed by an assumed volume for each oxide, which the added thickness mostly repeats.", "note": "This is one small glass. Its step scatters from glass to glass by 0.6 to 1.2 V, depending on the layer, so only the mean of many is a prediction. A state's shares are as the DFT code divides it among the atoms, and another division would give other shares.", "zero_of_the_shifts": "The blank only adds HfO₂ to HfO₂, which should shift nothing, yet its vacuum step lies 0.26 ± 0.05 V from that of the stack with no layer, for an unknown cause. So the zero of these shifts is unsure by about that much, and those from the blank were mostly more negative than the measured ones.", "threshold_shift_of_all_cells_V": {"mean": -1.111, "standard_error": 0.082, "cells": 122, "mean_from_the_stack_with_no_layer": -0.859}, "r2SCAN": {"vacuum_step_hafnia_less_silica_eV": 0.69, "slab_gap_eV": 3.159, "highest_filled_state_shares": {"Si": 0.01, "O": 0.65, "Hf": 0.02, "Tl": 0.32}, "lowest_empty_state_shares": {"Si": 0.01, "O": 0.35, "Hf": 0.07, "Tl": 0.57}, "threshold_shift_V": -2.556, "largest_force_left_eV_per_angstrom": 0.118, "dopants": {"Tl": {"effective_coordination_number": 3.74, "oxygen_bond_angstrom": 2.617, "share_of_its_oxygens_on_Si": 0.68, "share_of_its_oxygens_on_Hf": 0.36}}, "Si_O_Si_bridges": 45, "oxygens_on_one_Si": 6, "O_O_bonds": 0}, "structure_from_the_learned_potentials": {"cell_angstrom": [10.5, 10.5, 29.0], "elements": "Si O O O O Si O Si O O O O O O O O Si O O O O Si Si O Si Si Si Si O O O O O O O O O Si O O O Si Si O O O Si O Si Si Si Si O O Si O O O O O O O Si Si O O Si Si O Si O O O O O O O Hf O O O O O O Hf Hf Hf Hf Hf Hf Hf O O Hf Hf Hf Hf Hf Hf Hf Hf Hf Hf O O O O O Hf O O O Hf O O Hf O O O O O O O O O O O O O Hf O O Hf O O O O O Hf O O O O O Tl Tl O Tl Tl O Tl Tl O Tl O Tl", "tags": "000001100110010111111111100010001000000110111110011101001001010011111110221112121112121112222121111112212212211121221112221222122211222211122112111111111111", "positions_angstrom": [[9.438, 1.567, 7.266], [3.667, 6.087, 7.425], [10.252, 8.343, 5.645], [7.912, 2.169, 7.419], [0.241, 3.894, 8.547], [2.342, 0.927, 10.733], [5.228, 2.834, 13.915], [0.986, 3.529, 7.174], [6.335, 0.138, 7.18], [4.45, 5.221, 13.009], [3.136, 1.456, 14.704], [3.45, 8.221, 8.949], [4.907, 9.695, 5.288], [5.773, 7.176, 11.868], [9.073, 8.654, 8.145], [1.095, 7.193, 12.831], [0.075, 6.708, 11.756], [6.599, 1.254, 11.487], [0.708, 5.625, 10.615], [0.674, 2.253, 13.928], [3.94, 1.204, 10.512], [6.464, 6.647, 10.504], [4.806, 1.481, 14.806], [2.17, 0.642, 12.328], [10.122, 4.939, 9.611], [6.342, 1.71, 7.536], [2.511, 9.424, 8.358], [1.383, 8.343, 5.849], [1.269, 2.146, 10.474], [2.467, 2.821, 7.296], [5.47, 8.047, 7.229], [5.261, 2.635, 6.719], [8.034, 3.302, 12.533], [9.355, 0.16, 6.485], [1.267, 4.969, 6.5], [10.402, 2.577, 6.41], [9.43, 6.233, 8.885], [3.481, 10.419, 5.7], [10.253, 1.352, 8.66], [1.988, 10.232, 9.664], [5.322, 6.39, 9.369], [2.72, 5.62, 6.179], [4.437, 3.626, 12.77], [7.259, 5.283, 10.858], [5.928, 1.997, 9.076], [7.457, 7.764, 9.906], [5.629, 6.348, 13.306], [7.583, 8.795, 5.9], [6.082, 9.27, 6.365], [5.425, 1.903, 10.598], [2.12, 1.876, 13.487], [9.01, 7.704, 9.444], [2.229, 6.995, 5.415], [9.434, 3.648, 10.359], [9.071, 9.065, 6.556], [2.196, 9.582, 5.13], [2.892, 3.143, 12.707], [1.453, 8.596, 7.455], [3.56, 4.339, 5.512], [9.21, 1.293, 11.126], [3.37, 10.364, 7.341], [9.933, 7.901, 10.767], [4.518, 7.212, 8.238], [3.714, 2.834, 6.199], [8.275, 0.921, 13.589], [9.35, 5.763, 12.358], [8.03, 1.674, 12.223], [7.984, 4.889, 12.292], [5.263, 7.284, 14.504], [10.148, 2.138, 10.13], [5.101, 3.36, 11.287], [3.457, 1.497, 5.269], [0.244, 9.726, 21.843], [3.749, 1.953, 22.052], [5.517, 5.826, 20.074], [0.277, 0.854, 18.114], [7.251, 3.323, 18.168], [7.248, 0.48, 23.432], [5.502, 3.285, 20.118], [7.243, 9.726, 21.845], [1.902, 7.541, 16.362], [7.218, 6.08, 18.158], [3.599, 0.808, 18.157], [5.495, 6.887, 23.863], [7.22, 4.636, 19.716], [3.747, 0.479, 23.431], [8.998, 2.039, 18.551], [7.249, 9.98, 19.684], [1.976, 7.269, 18.332], [1.996, 8.318, 22.328], [8.996, 3.071, 22.348], [8.994, 4.445, 23.817], [1.997, 1.63, 23.867], [8.954, 7.259, 18.646], [5.496, 8.317, 22.328], [0.245, 9.95, 19.7], [1.987, 2.042, 18.622], [5.473, 1.971, 18.326], [5.524, 7.27, 18.683], [3.769, 4.68, 19.687], [3.705, 9.965, 19.715], [7.245, 5.737, 23.442], [3.745, 5.737, 23.442], [5.516, 8.571, 20.229], [8.995, 6.886, 23.863], [5.494, 9.691, 23.795], [5.328, 0.143, 14.117], [1.994, 4.445, 23.816], [5.497, 3.069, 22.348], [5.351, 1.823, 16.278], [9.021, 0.591, 19.978], [5.48, 0.555, 19.832], [0.245, 5.736, 23.441], [3.699, 3.304, 18.205], [3.744, 4.477, 21.863], [0.247, 0.48, 23.431], [3.842, 8.546, 18.282], [7.235, 8.55, 18.243], [3.896, 6.079, 18.119], [0.245, 4.478, 21.861], [5.495, 4.445, 23.816], [7.246, 4.479, 21.862], [1.951, 8.566, 20.077], [0.246, 1.955, 22.052], [8.999, 9.69, 23.796], [1.994, 6.886, 23.861], [0.081, 8.615, 18.18], [3.746, 7.201, 22.046], [0.245, 7.2, 22.044], [8.996, 8.316, 22.328], [7.331, 0.843, 18.132], [8.967, 3.289, 20.169], [1.998, 3.069, 22.348], [8.997, 1.629, 23.87], [7.245, 7.2, 22.045], [7.248, 1.955, 22.053], [0.266, 3.324, 18.247], [8.958, 5.81, 20.04], [0.248, 4.726, 19.696], [5.499, 1.63, 23.87], [1.997, 9.692, 23.796], [2.007, 3.302, 20.215], [8.987, 8.557, 20.206], [3.741, 9.725, 21.843], [3.015, 4.54, 9.991], [0.413, 9.384, 15.806], [0.131, 6.128, 18.171], [1.578, 5.696, 14.764], [3.788, 8.984, 12.663], [1.955, 0.608, 20.053], [7.301, 9.53, 14.801], [5.665, 4.706, 16.157], [7.025, 5.498, 13.471], [3.815, 9.046, 15.87], [2.016, 5.779, 19.819], [9.383, 2.15, 15.307]]}, "structure_after_r2SCAN": {"cell_angstrom": [10.5, 10.5, 29.0], "elements": "Si O O O O Si O Si O O O O O O O O Si O O O O Si Si O Si Si Si Si O O O O O O O O O Si O O O Si Si O O O Si O Si Si Si Si O O Si O O O O O O O Si Si O O Si Si O Si O O O O O O O Hf O O O O O O Hf Hf Hf Hf Hf Hf Hf O O Hf Hf Hf Hf Hf Hf Hf Hf Hf Hf O O O O O Hf O O O Hf O O Hf O O O O O O O O O O O O O Hf O O Hf O O O O O Hf O O O O O Tl Tl O Tl Tl O Tl Tl O Tl O Tl", "tags": "000001100110010111111111100010001000000110111110011101001001010011111110221112121112121112222121111112212212211121221112221222122211222211122112111111111111", "positions_angstrom": [[9.438, 1.567, 7.266], [3.667, 6.087, 7.425], [10.252, 8.343, 5.645], [7.912, 2.169, 7.419], [0.241, 3.894, 8.547], [2.293, 0.886, 10.71], [5.063, 2.577, 13.908], [0.986, 3.529, 7.174], [6.335, 0.138, 7.18], [4.363, 5.064, 13.036], [2.877, 1.344, 14.678], [3.45, 8.221, 8.949], [4.907, 9.695, 5.288], [5.691, 7.041, 11.876], [9.073, 8.654, 8.145], [0.96, 7.105, 12.913], [-0.029, 6.655, 11.798], [6.545, 1.144, 11.417], [0.638, 5.587, 10.657], [0.468, 2.167, 13.739], [3.891, 1.128, 10.469], [6.429, 6.583, 10.517], [4.532, 1.225, 14.766], [2.072, 0.536, 12.275], [10.087, 4.915, 9.611], [6.342, 1.71, 7.536], [2.511, 9.424, 8.358], [1.383, 8.343, 5.849], [1.234, 2.123, 10.473], [2.467, 2.821, 7.296], [5.47, 8.047, 7.229], [5.261, 2.635, 6.719], [7.961, 3.185, 12.494], [9.355, 0.16, 6.485], [1.267, 4.969, 6.5], [10.402, 2.577, 6.41], [9.43, 6.233, 8.885], [3.481, 10.419, 5.7], [10.253, 1.352, 8.66], [1.921, 10.211, 9.631], [5.31, 6.367, 9.35], [2.72, 5.62, 6.179], [4.34, 3.466, 12.79], [7.198, 5.195, 10.829], [5.887, 1.988, 9.06], [7.428, 7.707, 9.923], [5.532, 6.212, 13.322], [7.583, 8.795, 5.9], [6.082, 9.27, 6.365], [5.37, 1.829, 10.576], [1.941, 1.775, 13.415], [8.982, 7.691, 9.454], [2.229, 6.995, 5.415], [9.393, 3.609, 10.328], [9.071, 9.065, 6.556], [2.196, 9.582, 5.13], [2.787, 3.019, 12.665], [1.453, 8.596, 7.455], [3.56, 4.339, 5.512], [9.166, 1.231, 11.1], [3.37, 10.364, 7.341], [9.881, 7.868, 10.795], [4.518, 7.212, 8.238], [3.714, 2.834, 6.199], [8.121, 0.729, 13.526], [9.237, 5.691, 12.343], [7.957, 1.548, 12.196], [7.894, 4.776, 12.275], [5.147, 7.178, 14.487], [10.112, 2.103, 10.144], [5.036, 3.257, 11.31], [3.457, 1.497, 5.269], [-0.137, 9.077, 21.824], [3.367, 1.303, 22.032], [5.138, 5.203, 20.038], [-0.099, 0.232, 18.093], [6.896, 2.734, 18.145], [6.866, -0.169, 23.412], [5.139, 2.656, 20.091], [6.862, 9.076, 21.825], [1.547, 7.042, 16.372], [6.859, 5.47, 18.159], [3.249, 0.199, 18.11], [5.114, 6.238, 23.843], [6.858, 4.026, 19.717], [3.365, -0.171, 23.411], [8.629, 1.419, 18.546], [6.872, 9.359, 19.669], [1.622, 6.638, 18.331], [1.614, 7.668, 22.308], [8.615, 2.421, 22.328], [8.613, 3.795, 23.797], [1.616, 0.981, 23.848], [8.585, 6.644, 18.636], [5.115, 7.668, 22.308], [-0.134, 9.325, 19.681], [1.613, 1.43, 18.606], [5.098, 1.382, 18.347], [5.146, 6.66, 18.659], [3.383, 4.068, 19.683], [3.343, 9.345, 19.691], [6.864, 5.087, 23.422], [3.364, 5.088, 23.422], [5.123, 7.944, 20.204], [8.614, 6.236, 23.843], [5.113, 9.042, 23.775], [5.004, -0.103, 14.035], [1.612, 3.795, 23.797], [5.116, 2.419, 22.329], [5.065, 1.45, 16.258], [8.644, -0.034, 19.957], [5.102, -0.063, 19.82], [-0.136, 5.087, 23.421], [3.32, 2.7, 18.207], [3.362, 3.827, 21.843], [-0.135, -0.169, 23.411], [3.518, 7.977, 18.203], [6.853, 7.94, 18.229], [3.484, 5.488, 18.121], [-0.137, 3.829, 21.841], [5.114, 3.796, 23.796], [6.865, 3.829, 21.842], [1.589, 7.935, 20.022], [-0.135, 1.306, 22.032], [8.617, 9.04, 23.776], [1.613, 6.237, 23.841], [-0.341, 8.016, 18.148], [3.365, 6.551, 22.026], [-0.137, 6.55, 22.024], [8.615, 7.666, 22.308], [6.945, 0.24, 18.117], [8.586, 2.662, 20.154], [1.616, 2.42, 22.328], [8.615, 0.98, 23.85], [6.864, 6.55, 22.025], [6.866, 1.305, 22.034], [-0.109, 2.706, 18.245], [8.593, 5.191, 20.026], [-0.122, 4.105, 19.694], [5.117, 0.98, 23.85], [1.616, 9.042, 23.776], [1.626, 2.676, 20.198], [8.608, 7.934, 20.19], [3.36, 9.076, 21.823], [2.979, 4.624, 10.126], [-0.032, 8.825, 15.824], [-0.216, 5.52, 18.166], [1.461, 5.347, 14.689], [3.516, 8.728, 12.717], [1.591, -0.022, 20.014], [6.944, 9.361, 14.959], [5.62, 4.147, 16.191], [6.923, 5.353, 13.458], [3.312, 8.756, 15.922], [1.638, 5.16, 19.83], [9.324, 1.759, 15.272]]}, "run_times": ["melt and quench of 2 cells with the learned potential PET-MAD, 64 runs (156 atoms): 1,839 to 5,260 s each on 4 vCPUs (AMD EPYC, Intel Xeon).", "r²SCAN relaxation, 122 runs (156 atoms): 89 to 1,435 s each on 16 vCPUs (AMD EPYC, Intel Xeon).", "HSE06 single point, 4 runs (156 atoms): 441 to 870 s each on 16 vCPUs (AMD EPYC, Intel Xeon)."]}